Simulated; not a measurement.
{"formula": "Hf3SiO8", "space_group": "P-43m", "property": "refractive index and optical absorption", "method": {"name": "r²SCAN by independent particles, moved to HSE06's gap, without excitons, local fields, phonons or spin–orbit coupling", "program": "dft", "known_error": "In our tests on 54 crystals with direct gaps over 1.2 eV, it missed the refractive index measured below the gap by 3% on average, while Abbe numbers were about a quarter too high, and absorption near the edge was often only half the measured."}, "notes": ["The onsets share the error of HSE06's gap. In our tests on 19 crystals other than halides to which it gave over 6 eV, HSE06 missed the measured gap, mostly an edge of absorption, by 0.65 eV on average, and was usually too narrow.", "The remaining notes are on the crystal's structure and ground state.", "The gap in r²SCAN is typically 20 to 30% too narrow, by our tests."], "values": {"refractive_index_at_long_wavelengths": 2.03, "electronic_permittivity": 4.1, "refractive_index_at_589_nm": 2.05, "abbe_number": 55, "onset_of_direct_absorption_at_1_per_μm_eV": 6.09, "onset_above_band_gap_eV": 0.06, "onset_of_direct_absorption_at_10_per_μm_eV": 7.23, "direct_absorption_at_589_nm_per_μm": 0, "efficiency_of_an_ideal_solar_cell_0.5_μm_thick_by_direct_absorption_percent": 0.0}, "structure": {"cell": {"a": 4.999}, "sites": [["Hf", "3c", 0, 0.5, 0.5], ["Si", "1a", 0, 0, 0], ["O", "4e", 0.193, 0.193, 0.193], ["O", "4e", 0.6957, 0.6957, 0.6957]], "relaxed_in": "r²SCAN", "starting_structure": "a calculated one from the Alexandria database"}, "ground_state": {"method": "r²SCAN", "program": "dft", "energy_above_hull_meV_per_atom": 69, "magnetic_order": "none"}, "notes_on_the_results": {"notes": ["Every transition is moved up by 1.23 eV, which makes the least direct gap 6.07 eV, as in HSE06. The band gap in HSE06 is 6.03 eV, and without phonons nothing is absorbed between the two.", "The transition across r²SCAN's least direct gap, at Γ, is weak: its Kane energy 2|p|²/m is 0.29 eV, as a mean over polarisations. Several states lie at each end, and the Kane energy is summed over those at one end. The first transition at that point whose mean Kane energy is 1 eV or more lies 1.48 eV higher.", "Up to 13 eV, the mean ε₂, smoothed, has peaks of 0.49 at 6.5 eV, 6.7 at 8.0 eV, 6.4 at 9.0 eV and 7.5 at 10.9 eV."]}, "run_times": {"this_property": ["HSE06 single point with band energies (12 atoms, 54 k-points, bands at 1 k-point): 19 s on 16 vCPUs (AMD EPYC).", "r²SCAN single point with independent-particle optics, 2 runs (12 atoms, 128 k-points): 6 s (1 k-point for the optics, 36 empty bands) and 43 s (46 empty bands) on 4 vCPUs (AMD EPYC).", "Together these used 8.3 vCPU-minutes."]}}